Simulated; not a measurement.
{"formula": "LaFe9Si4", "space_group": "I4/mcm", "property": "Bader charges", "method": {"name": "r²SCAN, with Bader's analysis of the density", "program": "our DFT code", "known_error": "In our tests on over 100 crystals, our DFT code's and VASP's mean charges of an element differed by 0.01 e in the median, and by about 0.3 e at most, in perchlorates, where our DFT code's match a calculation with all the electrons."}, "notes": ["Sites are numbered by element in the order of the structure's list, and are given only where an element's atoms differ by 0.05 e or more.", "A Bader charge is not an oxidation state: in a salt it's usually smaller, and in an alloy it also counts how the atoms share the space.", "Our own script averages the atoms' charges, and gives any maximum of the density on a bond between two like atoms of a non-metal or metalloid to those atoms.", "Electrons between the atoms, as in an electride, count as an atom's unless the density has a maximum there.", "The remaining notes are on the crystal's structure and ground state.", "r²SCAN puts the magnetic metals Cr, Fe and Co too low in energy beside many of their compounds, so one that has been made can seem unstable, most of all where that element is among its competing phases.", "r²SCAN can give a metal moments that are too large, or that the real one lacks, and can choose the wrong order."], "values": {"mean_charges_e": {"La": 1.54, "Fe": 0.03, "Si": -0.44}, "charges_of_unlike_sites_e": {"Fe1": -0.04, "Fe2": 0.02, "Fe3": 0.05}, "mean_basin_volumes_Å3": {"La": 20.4, "Fe": 12.0, "Si": 15.3}}, "structure": {"cell": {"a": 8.052, "c": 11.68}, "sites": [["La", "4a", 0, 0, 0.25], ["Fe", "4d", 0, 0.5, 0], ["Fe", "16k", 0.0635, 0.2029, 0], ["Fe", "16l", 0.1148, 0.6148, 0.3219], ["Si", "16l", 0.1786, 0.6786, 0.1201]], "relaxed_in": "r²SCAN", "starting_structure": "a calculated one from the Materials Project"}, "ground_state": {"method": "r²SCAN", "program": "our DFT code", "energy_above_hull_meV_per_atom": 33, "magnetic_order": "ferromagnetic"}, "run_times": {"this_property": ["Our DFT code, r²SCAN single point with Bader charges (28 atoms, 6×6×6 k-mesh, spin-polarised): 82 s on 16 vCPUs (AMD EPYC)."]}}